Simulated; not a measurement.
{"material": "A free film of rock salt (Fm-3m) MgO with (100) faces, 8 layers of cations thick, in a 2×2 cell, at its crystal's own lattice, with 1 × (O added as a peroxide) on each face of the cell", "series": ["A free film of rock salt (Fm-3m) MgO with (100) faces, 8 layers of cations thick, in a 2×2 cell, at its crystal's own lattice, with both faces ended alike. What changes is the ending."], "method": "Plane-wave PAW DFT in VASP 6.6.1, with static nuclei and a 600 eV cutoff, on a neutral periodic film of Mg32O34 with 14 Å of vacuum and a dipole correction. It was cut from the crystal's r²SCAN+rVV10 structure (indexed on a cell of 4.187, 4.187 and 4.187 Å at 90.0°, 90.0° and 90.0°), with a face of 5.921 × 5.921 Å at 90.0°. Energies are on a 2×2 k-mesh that is shifted off Γ. Levels are on a 3×3 one with Γ, which can miss a band's edge, and so are HSE06's energies, as differences from r²SCAN+rVV10's. One-shot HSE06 is HSE06's energy and levels on r²SCAN+rVV10's orbitals, without self-consistency. There is no vibrational energy, substrate or electrode. The learned potential PET-MAD, with an electrostatic term of ours, relaxed 369 arrangements of a face on 1 cut of the crystal, with the inside held, and then 39 whole films. With its steps, r²SCAN+rVV10 relaxed 1 structure. No larger cell was searched, and no other phase unless the film fell into it. Its cations were cut only as they can be in the face's smallest cell. Every atom was free, with no symmetry. The other functionals' values are single points on that structure and on its crystal's. By our own marks, a film keeps its phase if at most a twentieth of its middle layers' bonds break, as few are new, and as vectors they lie within 0.35 Å of the crystal's on average. A bond that moves by over 1.2 Å counts as broken.", "known_errors": ["We have no measured energy for this sort of ending.", "The crystals' ionisation energies in HSE06, one-shot or self-consistent, against 9 from photoemission on oxides and GaN: 7% off on average (our mark is 10%), and 3 are too large in size; the changes between them are 71% off (mark 50%), and 24 of 27 go the right way. This missed our marks.", "A search with twice the effort, from another seed, found a lower form, by over 0.02 J/m², in 3 of 34 films with an ending or moved ions that keep their phase. The largest gain was 0.09 J/m², or 8% of their mean surface energy.", "The records give the forms so found, but a film with no such start may have missed as much.", "In PBEsol, Quantum ESPRESSO's energies for each area differ from VASP's by 1.1% on average, in 82 of our bare films.", "On average over the 12 of our bare MgO films that had both, one-shot HSE06 differs from self-consistent HSE06 by 0.3% in the energy for each area, +0.18 eV (+3.1%) in the ionisation energy and +0.05 eV (+1.3%) in the gap."], "thickness_at_the_crystal's_density_nm": 1.67, "r²SCAN+rVV10_phase": "Of the 144 bonds that its middle has as cut, it has broken 0, and it has made 0 new. As vectors they lie 0.02 Å from the crystal's. The coordination there is 6.0. So it keeps its phase.", "energies": {"about": "The film's energy over that of its crystal and the gases, for the area of its two faces, so it's their mean. The cell takes up 1 O2, as free molecules at 0 K.", "surface_energy_J_per_m2": {"r²SCAN+rVV10": 1.624, "r²SCAN": 1.47, "PBEsol": 1.336, "LDA": 1.417, "one-shot HSE06": 1.391, "spread_as_percent_of_the_main_value": 18}, "the_compound's_usual_phase": "rock salt (Fm-3m)", "the_film's_energy_over_that_phase's_crystal_and_the_gases_meV_per_cation": {"r²SCAN+rVV10": 222.1, "r²SCAN": 201.0, "PBEsol": 182.8, "LDA": 193.9, "one-shot HSE06": 190.3}, "coverage": "2.85 × (O added as a peroxide) per nm²", "energy_of_the_change_from_the_bare_film_eV": {"for": "each (O added as a peroxide)", "r²SCAN+rVV10": 0.745, "r²SCAN": 0.816, "PBEsol": 0.735, "LDA": 0.49, "one-shot HSE06": 0.9, "methods_agree_on_the_sign": "yes"}}, "r²SCAN+rVV10_stress": {"about": "The film's stress beyond its crystal's, as the mean of its two faces. It's positive where a face would shrink, and x is along the cell's first axis.", "surface_stress_N_per_m": {"xx": 2.3, "yy": 2.3, "xy": 0.0}}, "levels_eV": {"the_top's_vacuum_over_the_bottom's": {"r²SCAN+rVV10": 0.0, "r²SCAN": 0.0, "PBEsol": 0.0, "LDA": 0.0}, "about_the_edges": "Against the vacuum beside each face. The film's own edges are its last filled and first empty levels, wherever in the film they lie. The crystal's edges are those of the bulk, placed by the mean potential at the middle layers' cations, so they leave out surface states and confinement.", "the_film's_own_edges": {"r²SCAN+rVV10": {"top": {"ionisation_energy": 5.88, "electron_affinity": 1.7}, "bottom": {"ionisation_energy": 5.88, "electron_affinity": 1.71}, "gap": 4.17}, "one-shot HSE06": {"top": {"ionisation_energy": 6.81, "electron_affinity": 1.38}, "bottom": {"ionisation_energy": 6.81, "electron_affinity": 1.38}, "gap": 5.43}}, "the_crystal's_edges": {"r²SCAN+rVV10": {"top": {"ionisation_energy": 6.47, "electron_affinity": 0.72}, "bottom": {"ionisation_energy": 6.47, "electron_affinity": 0.72}, "gap": 5.75}, "one-shot HSE06": {"top": {"ionisation_energy": 7.25, "electron_affinity": 0.65}, "bottom": {"ionisation_energy": 7.25, "electron_affinity": 0.65}, "gap": 6.6}}, "change_in_the_crystal's_ionisation_energy_from_the_bare_film_as_the_faces'_mean": {"r²SCAN+rVV10": 1.01, "one-shot HSE06": 1.01, "methods_agree_on_the_sign": "yes"}, "a_triplet's_energy_over_this_state_in_r²SCAN+rVV10": "about 3.9. "}, "r²SCAN+rVV10_structure": {"about": "Coordinations are Hoppe's effective ones, with their weighted bond lengths. An anion's charge is Bader's, with its hydrogens'. A face's anions are those down to 1.2 Å under its outer layer of cations.", "space_group_within_0.05_A": "C2", "its_cut_leaves_two_like_faces": true, "the_crystal": {"coordination": 6.0, "bond_A": 2.093, "bader_charge_e": 1.67, "anions": ["4 O on 6 cations at 2.09 Å, -1.67 e"]}, "layers_of_cations_from_the_top": {"coordination": [5.4, 6.0, 6.0, 6.0, 6.0, 6.0, 6.0, 5.4], "bond_A": [2.096, 2.092, 2.095, 2.093, 2.093, 2.095, 2.092, 2.096], "bader_charge_e": [1.68, 1.67, 1.67, 1.67, 1.67, 1.67, 1.67, 1.68]}, "spacings_between_them_A": [2.14, 2.091, 2.095, 2.094, 2.095, 2.091, 2.14], "their_changes_from_the_crystal's_percent": [2.2, -0.1, 0.1, 0.0, 0.1, -0.1, 2.2], "each_face's_anions_and_any_foreign_ones_inside": {"top": ["3 O on 5 cations at 2.08 Å, -1.66 e", "1 O of a peroxide on 2 cations at 2.08 Å, -0.74 e", "1 O of a peroxide on 5 cations at 2.13 Å, -1.01 e"], "bottom": ["3 O on 5 cations at 2.08 Å, -1.66 e", "1 O of a peroxide on 2 cations at 2.08 Å, -0.74 e", "1 O of a peroxide on 5 cations at 2.13 Å, -1.01 e"]}, "cell_A": [[5.921, 0.0, 0.0], [0.0, 5.921, 0.0], [0.0, 0.0, 31.1]], "fractional_positions": {"O": "0.7499 0.6516 0.7753; 0.2497 0.2532 0.7372; 0.2497 0.7538 0.7367; 0.7497 0.2431 0.7347; 0.7497 0.7775 0.7328; 0.5005 0.5012 0.6689; 0.9990 0.5012 0.6689; 0.0003 0.9993 0.6682; 0.4992 0.9994 0.6682; 0.7497 0.2504 0.6011; 0.2498 0.2507 0.6011; 0.2498 0.7496 0.6011; 0.7498 0.7498 0.6006; 0.9998 0.0003 0.5337; 0.4995 0.0003 0.5337; 0.4996 0.5000 0.5337; 0.9998 0.5000 0.5336; 0.7497 0.2501 0.4664; 0.7496 0.7503 0.4664; 0.2494 0.7503 0.4663; 0.2494 0.2500 0.4663; 0.4997 0.5002 0.3994; 0.4999 0.0002 0.3990; 0.9988 0.0002 0.3989; 0.9992 0.5002 0.3989; 0.2501 0.7507 0.3318; 0.2501 0.2497 0.3318; 0.7482 0.2509 0.3311; 0.7482 0.7495 0.3311; 0.4719 0.5002 0.2672; 0.0063 0.5002 0.2653; 0.4955 0.0002 0.2633; 0.9962 0.0002 0.2628; 0.5977 0.5000 0.2247", "Mg": "0.4990 0.4962 0.7389; 0.0005 0.4961 0.7389; 0.0070 0.0096 0.7353; 0.4923 0.0097 0.7352; 0.2498 0.7487 0.6694; 0.7498 0.2505 0.6689; 0.2497 0.2535 0.6686; 0.7498 0.7474 0.6662; 0.0008 0.0006 0.6011; 0.4987 0.0006 0.6011; 0.4990 0.4997 0.6010; 0.0005 0.4997 0.6010; 0.7497 0.2501 0.5337; 0.2496 0.7501 0.5337; 0.7497 0.7501 0.5336; 0.2496 0.2502 0.5336; 0.9995 0.0002 0.4664; 0.4996 0.5001 0.4664; 0.4996 0.0002 0.4663; 0.9995 0.5001 0.4663; 0.7499 0.2494 0.3990; 0.7499 0.7509 0.3990; 0.2490 0.7512 0.3990; 0.2490 0.2492 0.3989; 0.5020 0.5002 0.3338; 0.9960 0.0002 0.3314; 0.9990 0.5002 0.3311; 0.5007 0.0002 0.3306; 0.2397 0.7575 0.2648; 0.2397 0.2429 0.2648; 0.7532 0.2494 0.2611; 0.7532 0.7509 0.2611"}}, "run_times": ["a crystal's r²SCAN+rVV10 relaxation in VASP, with steps from PET-MAD (2 atoms): 89 s on 8 vCPUs (AMD EPYC).", "a search of the faces with the learned potential PET-MAD, 5 runs (16 to 66 atoms): 85 to 221 s each on 16 vCPUs (AMD EPYC, Intel Xeon).", "a film's r²SCAN+rVV10 relaxation in VASP, with steps from PET-MAD (16 atoms): 178 s on 16 vCPUs (AMD EPYC).", "a film's r²SCAN+rVV10 relaxation in VASP, with steps from PET-MAD (66 atoms): 736 s on 32 vCPUs (AMD EPYC).", "relaxations with the learned potential PET-MAD (66 atoms): 42 s on 8 vCPUs (Intel Xeon).", "a film's single points in VASP, in r²SCAN+rVV10, r²SCAN, PBEsol and the LDA, with Bader's charges by critic2 (66 atoms): 1,575 s on 32 vCPUs (AMD EPYC).", "a film's r²SCAN+rVV10 single point in VASP, as a triplet (66 atoms): 2,005 s on 32 vCPUs (AMD EPYC).", "a film's one-shot HSE06 single point in VASP, after one in r²SCAN+rVV10 (66 atoms): 668 s on 32 vCPUs (AMD EPYC).", "a crystal's single points in VASP, in r²SCAN+rVV10, r²SCAN, PBEsol and the LDA, with Bader's charges by critic2, 3 runs (2 to 8 atoms): 55 to 168 s each on 8 vCPUs (AMD EPYC).", "a crystal's one-shot HSE06 single point in VASP, after one in r²SCAN+rVV10, 3 runs (2 to 8 atoms): 62 to 173 s each on 8 vCPUs (AMD EPYC).", "a film's single points in VASP, in r²SCAN+rVV10, r²SCAN, PBEsol and the LDA, with Bader's charges by critic2 (16 atoms): 164 s on 16 vCPUs (AMD EPYC).", "a film's one-shot HSE06 single point in VASP, after one in r²SCAN+rVV10 (16 atoms): 203 s on 16 vCPUs (AMD EPYC).", "a molecule's r²SCAN+rVV10 relaxation in VASP, with steps from PET-MAD, and its single points in the other functionals (2 atoms): 832 s on 16 vCPUs (AMD EPYC)."]}